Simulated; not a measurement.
{"formula": "CaCuAgGa2", "space_group": "I-4m2", "property": "Bader charges", "method": {"name": "r²SCAN, with Bader's analysis of the density", "program": "our DFT code", "known_error": "In our tests on over 100 crystals, our DFT code's and VASP's mean charges of an element differed by 0.01 e in the median, and by about 0.3 e at most, in perchlorates, where our DFT code's match a calculation with all the electrons."}, "notes": ["A Bader charge is not an oxidation state: in a salt it's usually smaller, and in an alloy it also counts how the atoms share the space.", "Our own script averages the atoms' charges, and gives any maximum of the density on a bond between two like atoms of a non-metal or metalloid to those atoms.", "Electrons between the atoms, as in an electride, count as an atom's unless the density has a maximum there."], "values": {"mean_charges_e": {"Ca": 1.42, "Cu": -0.34, "Ag": -0.59, "Ga": -0.25}, "mean_basin_volumes_Å3": {"Ca": 14.5, "Cu": 17.8, "Ag": 22.2, "Ga": 20.4}}, "structure": {"cell": {"a": 4.281, "c": 10.414}, "sites": [["Ca", "2a", 0, 0, 0], ["Cu", "2c", 0, 0.5, 0.25], ["Ag", "2d", 0, 0.5, 0.75], ["Ga", "4e", 0, 0, 0.3795]], "relaxed_in": "r²SCAN", "starting_structure": "a calculated one from the Alexandria database"}, "ground_state": {"method": "r²SCAN", "program": "our DFT code", "energy_above_hull_meV_per_atom": 71, "magnetic_order": "none"}, "run_times": {"this_property": ["Our DFT code, r²SCAN single point with Bader charges (5 atoms, 972 k-points): 22 s on 4 vCPUs (AMD EPYC)."]}}